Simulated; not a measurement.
{"formula": "AgMnSeF2", "space_group": "P4/mmm", "property": "band gap", "method": {"name": "HSE06, without phonons or spin–orbit coupling", "program": "dft", "known_error": "In our tests HSE06 left no gap in two magnets that are measured to have one of about 1 eV or more."}, "notes": ["The calculation keeps the crystal's symmetry, so it could miss a gap that needs orbitals or charges to order, or atoms to pair.", "The remaining notes are on the crystal's structure and ground state.", "Without a U, r²SCAN can turn an insulating oxide or halide with moments into a metal.", "r²SCAN can give a metal moments that are too large, or that the real one lacks, and can choose the wrong order."], "structure": {"cell": {"a": 3.875, "c": 5.474}, "sites": [["Ag", "1a", 0, 0, 0], ["Mn", "1d", 0.5, 0.5, 0.5], ["Se", "1c", 0.5, 0.5, 0], ["F", "2e", 0, 0.5, 0.5]], "relaxed_in": "r²SCAN", "starting_structure": "a calculated one from the Alexandria database"}, "values": {"band_gap_eV": 0.0}, "ground_state": {"method": "r²SCAN", "program": "dft", "energy_above_hull_meV_per_atom": 95, "band_gap_eV": 0.0, "magnetic_order": "ferromagnetic"}, "notes_on_the_results": {"notes": ["Neither spin has a gap at the Fermi level in HSE06."]}, "run_times": {"this_property": ["HSE06 single point with band energies, 2 runs (5 atoms, 245 k-points, bands at 9 k-points, spin-polarised): 2.6 to 2.8 min each on 16 vCPUs (AMD EPYC).", "PBEsol+U single point, 2 runs (5 atoms, 32 k-points, spin-polarised): 5 s each on 4 vCPUs (AMD EPYC).", "PBEsol+U search for the lowest filling of the orbitals (5 atoms, 32 k-points, spin-polarised, light settings): 3 s on 4 vCPUs (AMD EPYC).", "Together these used 88 vCPU-minutes."]}}